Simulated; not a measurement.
{"formula": "LaCu5", "space_group": "F-43m", "property": "electric field gradients and quadrupole couplings", "method": {"name": "r²SCAN", "program": "dft", "known_error": "In our tests on 74 crystals, 83 quadrupole couplings of various elements lay typically 10% from the measured ones, and within 25% four times in five, though small ones can be far off."}, "notes": ["The gradients are for atoms at rest. Vzz is the tensor's principal value of largest size. A coupling is the size of eQVzz/h, for the isotope's tabulated quadrupole moment Q (Stone, IAEA, INDC(NDS)-0833, 2021). A site's number counts its element's sites in the structure's order."], "caution": "The crystal's structure or ground state is in some doubt; see the notes after the results.", "values": {"sites": {"La": {"Vzz_1e21_V_per_m2": 0.0}, "Cu1": {"Vzz_1e21_V_per_m2": 0.0}, "Cu2": {"Vzz_1e21_V_per_m2": -4.42, "asymmetry": 0.0, "Vzz_axis": "along ⟨111⟩", "isotope": "63Cu", "quadrupole_coupling_size_MHz": 23.5, "highest_NQR_line_MHz": 11.8}}}, "structure": {"cell": {"a": 7.142}, "sites": [["La", "4a", 0, 0, 0], ["Cu", "4c", 0.25, 0.25, 0.25], ["Cu", "16e", 0.6225, 0.6225, 0.6225]], "relaxed_in": "r²SCAN", "starting_structure": "a calculated one from the Alexandria database"}, "ground_state": {"method": "r²SCAN", "program": "dft", "energy_above_hull_meV_per_atom": 50, "magnetic_order": "none"}, "notes_on_the_results": {"notes": ["By Löwdin's projections, Cu2's d orbitals hold 9.74 electrons, and dxy + dx²−y² − (dxz + dyz)/2 − dz² is +0.01, with z along the axis of Vzz. These counts move charge from anions to cations, so they compare only between sites with like neighbours, and to about 0.03 electron. A positive imbalance makes Vzz more positive, but uneven p orbitals, which aren't counted, often outweigh it.", "The remaining notes are on the crystal's structure and ground state.", "The crystal lies 50 meV per atom above another structure of this formula, one from the Materials Project in space group P6/mmm."]}, "run_times": {"this_property": ["r²SCAN single point with electric field gradients, 2 runs (6 atoms): 19 s (13×13×13 k-mesh) and 27 s (16×16×16 k-mesh) on 4 vCPUs (AMD EPYC).", "r²SCAN single point (6 atoms, 1,024 k-points): 16 s on 4 vCPUs (Intel Xeon).", "Together these used 4.1 vCPU-minutes."]}}